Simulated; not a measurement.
{"formula": "Cs2Co3(N3)8", "space_group": "P2_1/c", "property": "orbital make-up of the electronic states", "method": {"name": "r²SCAN, with Löwdin's projections of the states", "program": "our DFT code", "known_error": "In our tests on 61 crystals, our DFT code and VASP agreed within 0.05 eV on a centre and 1 point on a share nine times in ten, but another choice of orbitals often changes a share by 10 to 60% of itself, and typically moves a centre by 0.1 eV, or by 0.3 for an early metal's d and 0.7 for a metal's p."}, "notes": ["Our DFT code projects the states on free atoms' orbitals, made orthogonal by Löwdin's method, and our own script averages over energy, so counts and shares are approximate.", "A shell's centre is the mean energy of the middle 80% of its filled states, over all its element's atoms, and its marks are the means around their 10% and 90% points. Its count includes its share of the bonds, so a formally empty shell has one too.", "What a shell has below the lowest energy that is counted, as in the 2s bands of N, O and F, is left out, so its count can be short.", "Energies are from the valence-band top, and states are counted down to −12 eV, or −17 for Cs 5p. A shell may have gaps between its marks, so its centre is a mean and needn't be a level. Weight in a distant band can pull a mark far out, and the centre too.", "The shares of the highest filled and the lowest empty state are means over any states that are degenerate with them. Those within 0.3 eV can differ, since a flatter band nearby can outweigh that state.", "The rest of the states lies in shells that aren't named, such as most elements' outer s, or in no orbital, as between the atoms. Most metals' empty p shells aren't projected on, so their neighbours' counts and shares take in part of that weight.", "The empty d shell of Cs isn't projected on, so the other atoms' shares take in part of that weight.", "These states are calculated without spin–orbit coupling, which would split Cs 5p.", "The remaining notes are on the crystal's structure and ground state.", "r²SCAN makes azides too stable beside N₂. So an azide can seem stable though the real one would release energy by giving off N₂.", "r²SCAN can choose the wrong magnetic order, or give one to a crystal that really has none."], "caution": "The crystal's structure or ground state is in some doubt; see the notes after the results.", "structure": {"cell": {"a": 11.443, "b": 5.578, "c": 15.91, "beta": 115.82}, "sites": [["Cs", "4e", 0.4538, 0.1391, 0.8436], ["Co", "2a", 0, 0, 0], ["Co", "4e", -0.0016, 0.5007, 0.8936], ["N", "4e", 0.1073, 0.6843, 0.6244], ["N", "4e", 0.1023, 0.6814, 0.4395], ["N", "4e", 0.1103, 0.1662, 0.5295], ["N", "4e", 0.1261, 0.2405, 0.2846], ["N", "4e", 0.1366, 0.1343, 0.7286], ["N", "4e", 0.1263, 0.1145, 0.3431], ["N", "4e", 0.2082, 0.6416, 0.4454], ["N", "4e", 0.2171, 0.6548, 0.6799], ["N", "4e", 0.2266, 0.1474, 0.5681], ["N", "4e", 0.3104, 0.6046, 0.4509], ["N", "4e", 0.3232, 0.6264, 0.7349], ["N", "4e", 0.3375, 0.1258, 0.6061]], "relaxed_in": "r²SCAN", "starting_structure": "a measured one from the Crystallography Open Database"}, "values": {"filled_shells": {"Cs 5p": {"electrons_per_atom": 6.0, "centre_eV": -7.95, "lower_mark_eV": -8.6, "upper_mark_eV": -6.7}, "Co 3d": {"electrons_per_atom": 7.3, "centre_eV": -2.03, "lower_mark_eV": -5.2, "upper_mark_eV": -0.2}, "N 2p": {"electrons_per_atom": 3.3, "centre_eV": -5.57, "lower_mark_eV": -8.6, "upper_mark_eV": -1.2}}, "shares_within_0.3_eV_of_the_valence_band_top_percent": {"Co 3d": 72, "N 2p": 27, "the rest": 2}, "shares_within_0.3_eV_of_the_conduction_band_bottom_percent": {"Co 3d": 85, "N 2p": 13, "the rest": 2}, "shares_of_the_highest_filled_state_percent": {"Co 3d": 78, "N 2p": 21, "the rest": 1}, "shares_of_the_lowest_empty_state_percent": {"Co 3d": 86, "N 2p": 13, "the rest": 2}}, "ground_state": {"method": "r²SCAN", "program": "our DFT code", "energy_above_hull_meV_per_atom": 349, "magnetic_order": "antiferromagnetic"}, "notes_on_the_results": {"notes": ["Cs 5p nowhere holds most of the states, so it has no band of its own.", "The remaining notes are on the crystal's structure and ground state.", "Without a U, the gap in r²SCAN of a compound with moments on an open d shell can be several times too narrow."]}, "run_times": {"this_property": ["Our DFT code, r²SCAN single point with density of states, with its SCF unconverged (58 atoms, 45 k-points, 200-point k-mesh for the density of states, spin-polarised): 17 min on 16 vCPUs (Intel Xeon).", "Our DFT code, r²SCAN single point with density of states (58 atoms, 45 k-points, 200-point k-mesh for the density of states, spin-polarised): 39 min on 32 vCPUs (Intel Xeon).", "Together these used 25 vCPU-hours."]}}